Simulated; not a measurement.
{"formula": "AgTi2(AsO4)3", "space_group": "R-3c", "property": "relaxed structure and formation energy", "method": {"name": "r²SCAN", "program": "dft", "known_error": "On oxides and halides in our tests, it missed measured formation enthalpies by 0.07 eV per atom and volumes by 1% on average. Its competing phases and elements may have used any of our builds. Put on one zero, their energies agreed within 0.13 meV per atom in nine of ten, but about one magnetic run in fifty ended in another state."}, "notes": ["A learned potential took the relaxation's first steps, and DFT finished it. No distortion of lower symmetry was looked for, except any that an order of spins or orbitals brings, so the crystal may be unstable against one.", "The hull is built from a list of measured and predicted phases of these elements, in the same method. Most of those were relaxed by a learned potential and then loosely by DFT, which in a few left the potential's cell as it was.", "In our tests the cohesive energies of 22 transition metals missed by 0.4 eV per atom on average, and a compound carries its elements' errors in proportion.", "A label such as O1 counts that element's sites, in the structure's order.", "Through its 6 O, Ag shares faces with 2 Ti, and corners with 6 As. Through its 6 O, Ti shares a face with 1 Ag, and corners with 6 As. Through its 4 O, As shares corners with 2 Ag and 4 Ti.", "Our list of phases has no other structure of this formula, so none was compared.", "r²SCAN puts Cu's and Ag's filled d levels too high, so such a compound's gap is typically 0.8 to 1.5 eV too narrow, and can close."], "structure": {"cell": {"a": 8.881, "c": 22.561}, "sites": [["Ag", "6b", 0, 0, 0], ["Ti", "12c", 0, 0, 0.1439], ["As", "18e", 0.2855, 0, 0.25], ["O", "36f", 0.0281, 0.1933, 0.1892], ["O", "36f", 0.0295, 0.1844, 0.9123]], "relaxed_in": "r²SCAN", "before_relaxation": {"source": "a guess, made by putting other elements into another crystal's structure, and relaxing or resizing it with learned potentials", "space_group": "R-3c", "cell": {"a": 8.89, "c": 22.521}, "sites": [["Ag", "6b", 0, 0, 0], ["Ti", "12c", 0, 0, 0.1441], ["As", "18e", 0.2858, 0, 0.25], ["O", "36f", 0.0288, 0.1934, 0.1892], ["O", "36f", 0.0299, 0.1845, 0.9124]]}}, "values": {"formation_energy_eV_per_atom": -1.9, "energy_above_hull_meV_per_atom": 0, "cohesive_energy_eV_per_atom": 4.95, "band_gap_eV": 2.15, "gap_is_direct": true, "least_direct_gap_eV": 2.15, "density_g_per_cm3": 4.01, "volume_Å3_per_atom": 14.27, "magnetic_order": "none", "dimensions_of_bonding": 3, "is_polar": false, "nearest_neighbours_Å": {"As–O": 1.67, "Ti–O": 1.9, "Ag–O": 2.5}, "neighbours": {"Ag": "6 O at 2.50 Å", "Ti": "6 O (3 at 1.90 and 3 at 1.98 Å) [TiO₆ octahedron, angles 83 to 94°]", "As": "4 O (2 at 1.67 and 2 at 1.68 Å) [AsO₄ tetrahedron, angles 105 to 112°]", "O1": "1 As at 1.68 Å and 1 Ti at 1.90 Å (As–O–Ti 153°)", "O2": "1 As at 1.67 Å, 1 Ti at 1.98 Å (As–O–Ti 143°) and 1 Ag at 2.50 Å"}, "shortest_distances_of_other_pairs_Å": {"Ag–Ti": 3.25}, "lowest_mixture_of_other_formulas": [{"formula": "TiAs2O7", "space_group": "P2_1/c", "share_of_atoms": 0.556, "formation_energy_eV_per_atom": -1.896, "structure_is_from": "the Materials Project"}, {"formula": "AgTiO(AsO4)", "space_group": "C2/c", "share_of_atoms": 0.444, "formation_energy_eV_per_atom": -1.878, "structure_is_from": "Alexandria"}], "energy_above_that_mixture_meV_per_atom": -12}, "notes_on_the_results": {"notes": ["The formation energy is relative to fcc Ag, ω-Ti (lower in r²SCAN than its usual form), black As (not its usual form) and O₂ molecules.", "The relaxed crystal is itself among the listed phases, one built by analogy with a form of NaTi₂As₃O₁₂.", "No moments survive from a start with parallel spins.", "The band gap is direct, at Γ. The conduction bands are as low at a point near k = (0.2, 0, 0), to within 0.01 eV. Here k is in the reciprocal axes of the conventional cell."]}, "run_times": {"relaxation_and_ground_state": ["The learned potential PET-MAD, first guess at the structure, which DFT may not use (36 atoms): 15 s on 4 vCPUs (Intel Xeon).", "r²SCAN single point (36 atoms, 25 k-points, spin-polarised): 29 s on 4 vCPUs (AMD EPYC).", "r²SCAN single point (36 atoms, 108 k-points): 12 s on 16 vCPUs (AMD EPYC).", "r²SCAN relaxation (36 atoms, 25 k-points, 7 steps): 10 s on 16 vCPUs (AMD EPYC).", "r²SCAN single point with band energies, 2 runs (36 atoms, 25 k-points): 11 s (bands at 14 k-points) and 17 s (bands at 35 k-points) on 16 vCPUs (AMD EPYC).", "Together these used 16 vCPU-minutes."]}}